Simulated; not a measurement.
{"series": "Ions by the loss of Et from MHEt3, in the gas", "what_changes": "the central atom, M", "about": "These values are gathered from the members' own records, and the series may have further members that aren't given here. A pair of members is compared in the methods that have both. The methods disagree on it if two put it in opposite orders, each by more than any stated margin, and it's otherwise too close to tell if one is within that margin. Signs are counted likewise. A percentage is null where the mean size is within the margin. Agreement between methods doesn't show that they're right.", "quantities": [{"quantity": "the threshold at 0 K of dissociative attachment, with the electron on what is lost, in eV", "methods_and_checks": ["A threshold is the least energy that an electron has to bring for the parts at rest, with no barrier or resonance calculated, and a negative one means that the step gives out energy. Single points in PySCF, in a triple-zeta basis with diffuse functions (quadruple zeta for CCSD(T)), on ωB97X-D3(BJ) structures, with a shared spin–orbit shift and, unless the value is vertical, zero-point energy. A member may never have been made. Each ion has the lowest form that any start reached. Other isomers weren't searched for, and may lie lower. Thresholds of attachment aren't checked against measurements."], "members": [{"member": "e⁻ + VHEt3 → VHEt2 + C2H5⁻", "note": "VHEt2 has 2 further V–C contacts at a bonding distance (2.40 Å) and 2 further V–H contacts at a bonding distance (2.00 Å).", "ωB97M-V": 1.97, "PBE0-D3(BJ)": 2.11, "r²SCAN-D4": 2.24, "B2GP-PLYP-D3(BJ)": 2.29, "CCSD(T)": 2.19}, {"member": "e⁻ + SiHEt3 → SiHEt2 + C2H5⁻", "ωB97M-V": 4.02, "PBE0-D3(BJ)": 3.92, "r²SCAN-D4": 3.79, "B2GP-PLYP-D3(BJ)": 3.97, "CCSD(T)": 3.94}, {"member": "e⁻ + GeHEt3 → GeHEt2 + C2H5⁻", "ωB97M-V": 3.47, "PBE0-D3(BJ)": 3.5, "r²SCAN-D4": 3.37, "B2GP-PLYP-D3(BJ)": 3.55, "CCSD(T)": 3.52}, {"member": "e⁻ + SnHEt3 → SnHEt2 + C2H5⁻", "ωB97M-V": 2.99, "PBE0-D3(BJ)": 3.02, "r²SCAN-D4": 2.87, "B2GP-PLYP-D3(BJ)": 3.06, "CCSD(T)": 3.03}], "agreement": {"margin": 0.05, "all methods": {"on_each_member's_sign": {"agree": 4, "disagree": 0}, "on_each_pair's_order": {"agree": 6, "disagree": 0}}, "PBE0-D3(BJ) against ωB97M-V": {"on_each_member's_sign": {"agree": 4, "disagree": 0}, "on_each_pair's_order": {"agree": 6, "disagree": 0}, "mean_difference": 0.025, "mean_absolute_difference_as_percent_of_the_mean_size": 2.4, "mean_absolute_difference_in_changes_between_members_as_percent_of_their_mean_size": 10.9}, "r²SCAN-D4 against ωB97M-V": {"on_each_member's_sign": {"agree": 4, "disagree": 0}, "on_each_pair's_order": {"agree": 6, "disagree": 0}, "mean_difference": -0.045, "mean_absolute_difference_as_percent_of_the_mean_size": 5.8, "mean_absolute_difference_in_changes_between_members_as_percent_of_their_mean_size": 22.9}, "B2GP-PLYP-D3(BJ) against ωB97M-V": {"on_each_member's_sign": {"agree": 4, "disagree": 0}, "on_each_pair's_order": {"agree": 6, "disagree": 0}, "mean_difference": 0.105, "mean_absolute_difference_as_percent_of_the_mean_size": 4.2, "mean_absolute_difference_in_changes_between_members_as_percent_of_their_mean_size": 16.9}, "CCSD(T) against ωB97M-V": {"on_each_member's_sign": {"agree": 4, "disagree": 0}, "on_each_pair's_order": {"agree": 6, "disagree": 0}, "mean_difference": 0.0575, "mean_absolute_difference_as_percent_of_the_mean_size": 3.1, "mean_absolute_difference_in_changes_between_members_as_percent_of_their_mean_size": 13.7}}}, {"quantity": "the threshold at 0 K of dissociative ionisation, in eV", "methods_and_checks": ["A threshold is the least energy that an electron has to bring for the parts at rest, with no barrier or resonance calculated, and a negative one means that the step gives out energy. Single points in PySCF, in a triple-zeta basis with diffuse functions (quadruple zeta for CCSD(T)), on ωB97X-D3(BJ) structures, with a shared spin–orbit shift and, unless the value is vertical, zero-point energy. A member may never have been made. Each ion has the lowest form that any start reached. Other isomers weren't searched for, and may lie lower. The check that follows covers only the members that are marked as within it. On 16 measured thresholds of dissociative ionisation (of halomethanes, three hydrides and three carbonyls), ωB97M-V is off by a mean of 0.25 eV (2.1%), which passes the limit of 3% that was set beforehand, as do its trends."], "members": [{"member": "e⁻ + VHEt3 → VHEt2⁺ (rearranged) + C2H5 + 2 e⁻", "note": "VHEt2⁺ has 1 stretched or broken C–H bond (2.85 Å) and 1 new H–H contact at a bonding distance (0.78 Å). So this value isn't comparable with an intact ion's. The methods disagree on the spin of VHEt2⁺: the doublet is lower in r²SCAN-D4, by up to 0.05 eV. The relaxed VHEt2⁺ is taken as the quartet in every method. ωB97M-V is 0.37 eV from CCSD(T) for this value, so the main value is unsure. Its own record has more doubts.", "ωB97M-V": 8.3, "PBE0-D3(BJ)": 8.35, "r²SCAN-D4": 8.53, "B2GP-PLYP-D3(BJ)": 8.49, "CCSD(T)": 8.68}, {"member": "e⁻ + SiHEt3 → SiHEt2⁺ + C2H5 + 2 e⁻", "ωB97M-V": 10.12, "PBE0-D3(BJ)": 10.05, "r²SCAN-D4": 9.94, "B2GP-PLYP-D3(BJ)": 10.13, "CCSD(T)": 10.26}, {"member": "e⁻ + GeHEt3 → GeHEt2⁺ + C2H5 + 2 e⁻", "ωB97M-V": 9.73, "PBE0-D3(BJ)": 9.64, "r²SCAN-D4": 9.57, "B2GP-PLYP-D3(BJ)": 9.73, "CCSD(T)": 9.9}, {"member": "e⁻ + SnHEt3 → SnHEt2⁺ + C2H5 + 2 e⁻", "ωB97M-V": 9.24, "PBE0-D3(BJ)": 9.11, "r²SCAN-D4": 9.02, "B2GP-PLYP-D3(BJ)": 9.19, "CCSD(T)": 9.35}], "agreement": {"margin": 0.05, "all methods": {"on_each_member's_sign": {"agree": 4, "disagree": 0}, "on_each_pair's_order": {"agree": 6, "disagree": 0}}, "PBE0-D3(BJ) against ωB97M-V": {"on_each_member's_sign": {"agree": 4, "disagree": 0}, "on_each_pair's_order": {"agree": 6, "disagree": 0}, "mean_difference": -0.06, "mean_absolute_difference_as_percent_of_the_mean_size": 0.9, "mean_absolute_difference_in_changes_between_members_as_percent_of_their_mean_size": 9.4}, "r²SCAN-D4 against ωB97M-V": {"on_each_member's_sign": {"agree": 4, "disagree": 0}, "on_each_pair's_order": {"agree": 6, "disagree": 0}, "mean_difference": -0.0825, "mean_absolute_difference_as_percent_of_the_mean_size": 2.1, "mean_absolute_difference_in_changes_between_members_as_percent_of_their_mean_size": 23.0}, "B2GP-PLYP-D3(BJ) against ωB97M-V": {"on_each_member's_sign": {"agree": 4, "disagree": 0}, "on_each_pair's_order": {"agree": 6, "disagree": 0}, "mean_difference": 0.0375, "mean_absolute_difference_as_percent_of_the_mean_size": 0.7, "mean_absolute_difference_in_changes_between_members_as_percent_of_their_mean_size": 12.3}, "CCSD(T) against ωB97M-V": {"on_each_member's_sign": {"agree": 4, "disagree": 0}, "on_each_pair's_order": {"agree": 6, "disagree": 0}, "mean_difference": 0.2, "mean_absolute_difference_as_percent_of_the_mean_size": 2.1, "mean_absolute_difference_in_changes_between_members_as_percent_of_their_mean_size": 14.1}}}, {"quantity": "the threshold at 0 K of dissociative attachment, with the electron on what remains, in eV", "methods_and_checks": ["A threshold is the least energy that an electron has to bring for the parts at rest, with no barrier or resonance calculated, and a negative one means that the step gives out energy. Single points in PySCF, in a triple-zeta basis with diffuse functions (quadruple zeta for CCSD(T)), on ωB97X-D3(BJ) structures, with a shared spin–orbit shift and, unless the value is vertical, zero-point energy. A member may never have been made. Each ion has the lowest form that any start reached. Other isomers weren't searched for, and may lie lower. Thresholds of attachment aren't checked against measurements."], "members": [{"member": "e⁻ + VHEt3 → VHEt2⁻ (rearranged) + C2H5", "note": "VHEt2⁻ has 2 stretched or broken V–H bonds (3.25 Å). So this value isn't comparable with an intact ion's. ωB97M-V is 0.37 eV from CCSD(T) for this value, so the main value is unsure. CCSD(T) is unsure, since its triples move it by 0.65 eV for this value.", "ωB97M-V": 0.78, "PBE0-D3(BJ)": 0.85, "r²SCAN-D4": 1.06, "B2GP-PLYP-D3(BJ)": 1.1, "CCSD(T)": 1.15}, {"member": "e⁻ + SiHEt3 → SiHEt2⁻ + C2H5", "ωB97M-V": 2.66, "PBE0-D3(BJ)": 2.62, "r²SCAN-D4": 2.46, "B2GP-PLYP-D3(BJ)": 2.69, "CCSD(T)": 2.63}, {"member": "e⁻ + GeHEt3 → GeHEt2⁻ + C2H5", "ωB97M-V": 1.87, "PBE0-D3(BJ)": 1.87, "r²SCAN-D4": 1.66, "B2GP-PLYP-D3(BJ)": 1.94, "CCSD(T)": 1.92}, {"member": "e⁻ + SnHEt3 → SnHEt2⁻ + C2H5", "ωB97M-V": 1.09, "PBE0-D3(BJ)": 1.06, "r²SCAN-D4": 0.82, "B2GP-PLYP-D3(BJ)": 1.08, "CCSD(T)": 1.09}], "agreement": {"margin": 0.05, "all methods": {"on_each_member's_sign": {"agree": 4, "disagree": 0}, "on_each_pair's_order": {"agree": 5, "disagree": 1}}, "PBE0-D3(BJ) against ωB97M-V": {"on_each_member's_sign": {"agree": 4, "disagree": 0}, "on_each_pair's_order": {"agree": 6, "disagree": 0}, "mean_difference": 0.0, "mean_absolute_difference_as_percent_of_the_mean_size": 2.2, "mean_absolute_difference_in_changes_between_members_as_percent_of_their_mean_size": 5.6}, "r²SCAN-D4 against ωB97M-V": {"on_each_member's_sign": {"agree": 4, "disagree": 0}, "on_each_pair's_order": {"agree": 5, "disagree": 1}, "mean_difference": -0.1, "mean_absolute_difference_as_percent_of_the_mean_size": 15.0, "mean_absolute_difference_in_changes_between_members_as_percent_of_their_mean_size": 25.9}, "B2GP-PLYP-D3(BJ) against ωB97M-V": {"on_each_member's_sign": {"agree": 4, "disagree": 0}, "on_each_pair's_order": {"agree": 5, "disagree": 0, "too_close_to_tell": 1}, "mean_difference": 0.102, "mean_absolute_difference_as_percent_of_the_mean_size": 6.7, "mean_absolute_difference_in_changes_between_members_as_percent_of_their_mean_size": 16.0}, "CCSD(T) against ωB97M-V": {"on_each_member's_sign": {"agree": 4, "disagree": 0}, "on_each_pair's_order": {"agree": 5, "disagree": 1}, "mean_difference": 0.0975, "mean_absolute_difference_as_percent_of_the_mean_size": 7.0, "mean_absolute_difference_in_changes_between_members_as_percent_of_their_mean_size": 19.5}}}]}